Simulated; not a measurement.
{"formula": "Np2AsN2", "space_group": "P-3m1", "property": "Mössbauer parameters", "of": {"nucleus": "237Np"}, "method": {"name": "r²SCAN", "program": "dft", "known_error": "In our tests its isomer shifts missed 6 measured ones by 6 mm/s on average, of a range of 92."}, "notes": ["The parameters are for atoms at rest. They are calculated with harder PAW data than usual. Velocities are for the γ ray of 59.54 keV. The coupling is eQVzz, for the ground level's tabulated quadrupole moment Q of +3886 mb (Stone, IAEA, INDC(NDS)-0833, 2021).", "The isomer shift is against NpAl₂, from the density at the nucleus by a straight line that is fitted to the measured shifts of 6 sites. So few sites, of which only one is in a metal, make the known error itself unsure. The one of Np(VI) was missed by 16 mm/s when it was left out of the fit. We haven't compared this nucleus's calculated couplings with measured ones.", "Spin–orbit coupling is left out, which can move the gradients at and beside Np. In our tests it moved some heavy elements' by next to nothing, and Bi's in Bi₂Se₃ by over half.", "The gradients are those of the magnetic state, whose order, uneven filling of the orbitals or slight distortion can give a site a gradient or an asymmetry that the structure's symmetry forbids.", "The remaining notes are on the crystal's structure and ground state.", "A partly filled 5f shell has several states in r²SCAN, and a calculation can end in one that is up to 0.1 eV per atom above the lowest, with another gap and another ranking of the magnetic orders. In our tests, r²SCAN's volumes for metals with moments on uranium, plutonium or americium ran from 6% too small to 15% too large.", "The ground state's moments on neptunium are the spins alone, without the orbital moments that spin–orbit coupling brings. The real moments on neptunium, and their order, may be quite different, and in many such metals they vanish.", "DFT can miss strong correlation in the 5f bands of neptunium, so the real states at the Fermi level may be quite different.", "r²SCAN can give a metal moments that are too large, or that the real one lacks, and can choose the wrong order."], "caution": "The crystal's structure or ground state is in some doubt; see the notes after the results.", "values": {"sites": {"Np": {"isomer_shift_mm_per_s": -13, "quadrupole_coupling_mm_per_s": null}}}, "structure": {"cell": {"a": 3.849, "c": 6.747}, "sites": [["Np", "2d", "1/3", "2/3", 0.2924], ["As", "1a", 0, 0, 0], ["N", "2d", "1/3", "2/3", 0.623]], "relaxed_in": "r²SCAN", "starting_structure": "a guess, made by putting other elements into another crystal's structure, and relaxing or resizing it with learned potentials"}, "ground_state": {"method": "r²SCAN", "program": "dft", "energy_above_hull_meV_per_atom": 0, "magnetic_order": "ferromagnetic"}, "notes_on_the_results": {"notes": ["At Np the calculation gives a quadrupole coupling eQVzz of +16.51 mm/s, from Vzz = +8.44 towards a neighbouring N and η = 0.80, with Vzz in 10²¹ V/m².", "No quadrupole coupling is given as a value, since the f shell may be partly filled, and this calculation can't be relied on for which of its orbitals are filled.", "No hyperfine field is given, since at Np it usually comes mostly from the 5f electrons' orbital moment, which needs spin–orbit coupling.", "The remaining notes are on the crystal's structure and ground state.", "A distortion to a lower symmetry strains the crystal by up to 0.6%, which is averaged out in the structure that is given."]}, "run_times": {"this_property": ["r²SCAN single point with electric field gradients, 2 runs (5 atoms, spin-polarised, 800 eV cutoff): 2.8 min (2,160 k-points) and 5.2 min (4,320 k-points) on 16 vCPUs (Intel Xeon)."]}}